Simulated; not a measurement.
{"formula": "Nb3VMn2", "space_group": "P4/mmm", "property": "optical response and colour of a metal", "method": {"name": "r²SCAN", "program": "dft", "known_error": "In our tests on 21 metals, its reflectance near 633 nm missed the measured one by 4 percentage points in the median, but by 19 to 28 in copper, TiN and AuAl₂, and in an earlier test by 38 in VN."}, "notes": ["The spectrum is that of independent particles, without local fields or spin–orbit coupling. The free electrons' damping isn't calculated, but taken as 0.1 eV. The transitions between bands are smeared by 0.1 eV, and their lifetimes, which would smooth peaks and dips, are left out.", "A reflectance is a flat surface's at normal incidence, and the colour is that of its mirror reflection in daylight. They and ε are means over polarisations. The film is free-standing and has that mean ε, and the sunlight is AM1.5G. The sphere is far smaller than the wavelength, and a value for a range is a mean over photon energy.", "The lowest plasmon is taken as the first energy at which ε₁ rises through zero with an ε₂ under 2, or under 5 if that zero is sharp. The strongest peak of energy loss can lie far higher. Over 8 eV ε₁ often grazes zero, so the plasmon can be many eV wide, and another zero could have counted. Its energy hasn't been tested against measurement."], "values": {"unscreened_plasma_energy_of_free_electrons_eV": 5.49, "least_unscreened_plasma_energy_over_polarisations_eV": 4.61, "polarisation_of_plasmon_and_onset": "across c", "lowest_plasmon_eV": 10.98, "interband_onset_eV": null, "reflectance_percent": {"450 nm": 58, "550 nm": 59, "633 nm": 60, "650 nm": 60}, "permittivity_at_633_nm": {"ε1": 2.8, "ε2": 32}, "interband_ε2": {"0.5 eV": 45, "0.75 eV": 32, "1 eV": 48, "1.25 eV": 42, "1.5 eV": 33, "2 eV": 32, "3 eV": 26, "5 eV": 16}, "colour_CIELAB": {"L*": 81, "a*": 0, "b*": 1, "C*": 1}, "sunlight_absorbed_by_an_opaque_piece_percent": 37, "daylight_through_a_10_nm_film_percent": 14, "width_of_hyperbolic_range_eV": 0.0, "absorption_of_a_small_sphere_in_water_um2_per_um3": {"400 to 700 nm": 9.0, "700 to 1350 nm": 3.7}, "mean_interband_ε2_from_800_to_2500_nm": 39}, "structure": {"cell": {"a": 3.072, "c": 9.34}, "sites": [["Nb", "1a", 0, 0, 0], ["Nb", "2g", 0, 0, 0.326], ["V", "1d", 0.5, 0.5, 0.5], ["Mn", "2h", 0.5, 0.5, 0.1619]], "relaxed_in": "r²SCAN", "starting_structure": "a calculated one from the Alexandria database"}, "ground_state": {"method": "r²SCAN", "program": "dft", "energy_above_hull_meV_per_atom": 111, "magnetic_order": "none"}, "notes_on_the_results": {"notes": ["The free electrons' plasma energy is 5.49 eV (5.9 across c and 4.6 along c). The plasmon is given for light polarised across c, where the crystal conducts best. That polarisation's ε₁ first rises through zero at 0.86 eV, but with an ε₂ of 43 that is too damped to count as a plasmon. The lowest zero that is sharp, or has little loss, is the plasmon at 10.98 eV.", "Up to 8 eV, the mean ε₂ of the transitions between bands has a local peak of 50 at 1.1 eV. For light polarised across c, the ε₂ of the transitions between bands is already over 1 at 0.3 eV, the lowest energy that is looked at, so no onset is given. A clear window, in which it stays under 1 just above the plasmon, is looked for only where the plasmon lies under 5 eV.", "At 633 nm, depending on the polarisation, it reflects 61% across c and 58% along c, a contrast of 2 points by the unrounded values.", "The absorption of a small sphere of it in water has no strong, clear peak between 0.5 and 5 eV, but rises to 29 μm² per μm³ by 5 eV. The sphere's plasmon needs ε₁ near −3.5 and a small ε₂.", "From 1.06 eV to 1.47 eV, ε₁ is negative for one polarisation and positive for another, and that is the widest of several such stretches. But to count as hyperbolic it has to be larger in size than ε₂ in both, and no such range is 0.05 eV wide. Within that stretch it comes nearest at 1.19 eV, where ε is −9.5 + 48i across c and 9.1 + 46i along c."]}, "run_times": {"this_property": ["r²SCAN single point with independent-particle optics (6 atoms, 726 k-points, 363-point k-mesh for the optics, 100 bands, k·p interpolation between the k-points): 35 s on 4 vCPUs (AMD EPYC)."]}}